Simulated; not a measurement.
{"formula": "BaSi4O9", "space_group": "P321", "property": "point defect", "of": {"defect": "P on Si's site", "site": ["Si", "6g", 0.1477, 0.6649, 0.4125]}, "method": {"name": "HSE06 supercell at one k-point, with the atoms held where r²SCAN left them after a search in PBEsol, and corrected for its size", "program": "VASP 6.6.1, with our DFT code for the band gap and the permittivities, and pydefect 0.10.1 for the correction"}, "notes": ["Only the nearest neighbours are listed, so longer bonds may be left out.", "The remaining notes are on the crystal's structure and ground state.", "The measured crystal that matches it was made under high pressure, and may be only metastable at normal pressure.", "A real form can lie above another if it is made at high pressure or temperature. DFT can also misrank two forms, as r²SCAN puts rutile above anatase, and hcp Co above bcc.", "The gap in r²SCAN is typically 20 to 30% too narrow, by our tests."], "caution": "Some of these results are doubtful; see the notes after them.", "structure": {"cell": {"a": 11.266, "c": 4.487}, "sites": [["Ba", "3e", 0.3343, 0, 0], ["Si", "1a", 0, 0, 0], ["Si", "2d", "1/3", "2/3", 0.9032], ["Si", "3f", 0.8188, 0, 0.5], ["Si", "6g", 0.1477, 0.6649, 0.4125], ["O", "3f", 0.5289, 0, 0.5], ["O", "6g", 0.0713, 0.1491, 0.7657], ["O", "6g", 0.1114, 0.7863, 0.33], ["O", "6g", 0.186, 0.6018, 0.1308], ["O", "6g", 0.2586, 0.7406, 0.6759]], "relaxed_in": "r²SCAN", "starting_structure": "a measured one from the Crystallography Open Database"}, "values": {"host_band_gap_eV": 6.45, "stable_charges": [1, -1], "transition_levels": [{"charges": "+1/-1", "above_valence_band_eV": 5.0, "below_conduction_band_eV": 1.45}]}, "ground_state": {"method": "r²SCAN", "program": "our DFT code", "energy_above_hull_meV_per_atom": 30, "magnetic_order": "none"}, "notes_on_the_results": {"notes": ["Charges from +1 to −1 were calculated, in a supercell of 126 atoms whose images lie 11.3 Å apart. There, at one mean-value k-point, away from Γ, VASP relaxed 13 defect structures with PBEsol, and then, with r²SCAN, the best at each charge that the defect held. A relaxation stops, often at its first step in the second functional, once it is predicted to gain under 4 meV more in the first or 8 meV in the second, and that gain is counted. One that runs out of steps may have up to 50 meV left. The size correction (after Kumagai and Oba) uses a static permittivity of 8.3 to 9.2 by axis. Of three sites it is on the one that is lowest at a charge of +1, by 0.48 and 0.77 eV in PBEsol. Its other charges were started only there, and on another site its levels may differ. Of the four sites that Si has, only three were calculated.", "VASP then ran HSE06 on three of the defect's structures and on the perfect cell, with the atoms held. Those are the states that were stable in r²SCAN or might become so, and the hybrid hasn't tested any other charge. The valence-band top is the perfect cell's highest level, moved by r²SCAN's step from its k-point to the true top, and the gap of 6.5 eV is HSE06's by our DFT code.", "As the Fermi level rises through the gap, the defect's charge goes from +1 to −1. (+1/−1) lies 5.00 eV above the valence-band top and 1.45 eV below the conduction-band bottom. It takes more than one electron at once (negative U), and there the charge 0 lies 0.71 eV higher.", "Counting from the valence-band top, the study from r²SCAN's energies, in the same gap, has (+1/−1) at 5.00 eV.", "At a charge of +1, it has 4 O at 1.52 to 1.56 Å, where Si had 4 O at 1.61 to 1.65 Å. At a charge of −1, it has 3 O at 1.59 to 1.71 Å, where Si had 4 O at 1.61 to 1.65 Å (of which 1 O is now 2.26 Å away), and lies 0.3 Å off the site, and 2 O atoms have moved 0.7 to 0.8 Å off their sites.", "HSE06 often makes so wide a gap too narrow, by a few tenths of an eV or, in the widest, by over 2 eV, so levels may lie further from one edge or both than is given, and one just inside the true gap may be missed.", "The remaining notes are on the crystal's structure and ground state.", "The crystal's relaxation began in space group P3 with 42 atoms in the primitive cell, and ended within 0.03 Å of the higher symmetry of space group P321.", "Another structure of this formula, one from the Materials Project in space group P-6c2, lies 21 meV per atom below the crystal."], "on_the_method": {"known_error": "Twenty donors' levels were 0.13 eV from measured ones on average, but the eight deeper than 0.1 eV were 0.3 off and the worst 1.2."}}, "run_times": {"this_property": ["Our DFT code, r²SCAN single point (42 atoms, 20 k-points): 67 s on 4 vCPUs (AMD EPYC 7R43).", "Our DFT code, HSE06 single point with band energies (42 atoms, 20 k-points, bands at 1 k-point): 3.0 min on 16 vCPUs (AMD EPYC).", "Our DFT code, r²SCAN single point with band energies (42 atoms, 45 k-points, bands at 4 k-points): 14 s on 16 vCPUs (AMD EPYC).", "Our DFT code, r²SCAN DFPT Γ-point phonons, permittivity and Born charges with their ground state (42 atoms, 20 k-points, further k-points of its own for the field's response): 2.5 min on 16 vCPUs (AMD EPYC).", "pydefect, finite-size charge corrections, 14 runs: 2 to 4 s each on 4 vCPUs, summing to 43 s.", "Its runs, timed or not, include those on the perfect crystal, and the semilocal search for the defect's structures."]}}